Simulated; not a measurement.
{"formula": "Ca4PdN2", "space_group": "Cmcm", "property": "point defect", "of": {"defect": "Ca vacancy", "site": ["Ca", "8f", 0, 0.2617, 0.5999]}, "method": {"name": "HSE06 supercell at one k-point, with the atoms held where r²SCAN left them after a search in PBEsol, and corrected for its size", "program": "VASP 6.6.1, with our DFT code for the band gap and the permittivities, and pydefect 0.10.1 for the correction"}, "notes": ["Only the nearest neighbours are listed, so longer bonds may be left out."], "caution": "Some of these results are doubtful; see the notes after them.", "values": {"host_band_gap_eV": 0.76, "further_charges_may_be_stable": true}, "structure": {"cell": {"a": 3.675, "b": 12.082, "c": 12.311}, "sites": [["Ca", "4a", 0, 0, 0], ["Ca", "4c", 0, 0.4398, 0.25], ["Ca", "8f", 0, 0.2617, 0.5999], ["Pd", "4c", 0, 0.1223, 0.25], ["N", "8f", 0, 0.3637, 0.0697]], "relaxed_in": "r²SCAN", "starting_structure": "a calculated one from the Alexandria database"}, "ground_state": {"method": "r²SCAN", "program": "our DFT code", "energy_above_hull_meV_per_atom": 66, "magnetic_order": "none"}, "notes_on_the_results": {"notes": ["Charges from +2 to −2 were calculated, in a supercell of 70 atoms whose images lie 11.0 Å apart. There, at one mean-value k-point, away from Γ, VASP relaxed 20 defect structures with PBEsol, and then, with r²SCAN, the best at each charge that the defect held. A relaxation stops, often at its first step in the second functional, once it is predicted to gain under 4 meV more in the first or 8 meV in the second, and that gain is counted. One that runs out of steps may have up to 50 meV left. The size correction (after Kumagai and Oba) uses a static permittivity of 20 to 34 by axis. Of three sites it is on the one that is lowest at a charge of 0, by 1.30 and 2.71 eV in PBEsol. Its other charges were started only there, and on another site its levels may differ.", "VASP then ran HSE06 on five of the defect's structures and on the perfect cell, with the atoms held. Those are the states that were stable in r²SCAN or might become so, and the hybrid hasn't tested any other charge. The valence-band top is the perfect cell's highest level, moved by r²SCAN's step from its k-point to the true top, and the gap of 0.8 eV is HSE06's by our DFT code.", "As the Fermi level rises through the gap, the defect's charge goes from +1 to 0, then −1. (+1/0) lies 0.48 eV above the valence-band top and 0.28 eV below the conduction-band bottom. (0/−1) lies 0.68 eV above the valence-band top and 0.08 eV below the conduction-band bottom.", "Counting from the valence-band top, the study from r²SCAN's energies, in the same gap, has (+1/0) at 0.29 eV; (0/−1) at 0.67 eV.", "At a charge of 0, one Pd atom nearby moves 3.2 Å, into the empty site, and then has 2 N at 2.13 Å. At a charge of −1, with one unpaired electron and 52% of the atoms' spin on four Pd and two Ca, one Pd atom nearby moves 3.3 Å, into the empty site, and then has 2 N at 2.18 Å. At a charge of +1, with one unpaired electron and 81% of the atoms' spin on two Pd and two N, one Pd atom nearby moves 3.1 Å, into the empty site, and then has 2 N at 2.02 Å.", "The study in r²SCAN has these doubts, which the hybrid hasn't tested. Two or more of the vacancy's holes can bond the anions around it in many ways, and the search began from few of those. In our tests on cations' vacancies a wider one lowered some states by over 1 eV, and changed the stable charges of 25 of 38, mostly by adding a positive one low in the gap. So at the charges that hold that many holes the energy may be too high, and a stable charge or a level may be missing or wrong.", "In r²SCAN another spin lay about as low at a charge of 0. The hybrid wasn't run with that spin, so such a charge may be more stable than it seems here.", "The charge 0 is stable by only 0.10 eV, which is within this method's error, so it may not be stable at all. The level (0/−1) lies so near the conduction-band bottom that the charge −1 may not be stable.", "The remaining notes are on the crystal's structure and ground state.", "At its size, the gap in r²SCAN is typically 20 to 40% too narrow, by our tests, and can be under half the real one."], "on_the_method": {"known_error": "This sort of defect wasn't checked systematically, but donors' levels deeper than 0.1 eV were 0.3 eV from measured ones on average, and anion vacancies' 0.5 eV."}}, "run_times": {"this_property": ["Our DFT code, r²SCAN single point (14 atoms, 40 k-points): 12 s on 4 vCPUs (Intel Xeon).", "Our DFT code, HSE06 single point with band energies (14 atoms, 96 k-points, bands at 3 k-points): 3.8 min on 16 vCPUs (AMD EPYC).", "Our DFT code, HSE06 single point (14 atoms, 96 k-points): 2.5 min on 16 vCPUs (Intel Xeon).", "Our DFT code, r²SCAN single point with band energies (14 atoms, 96 k-points, bands at 4 k-points): 19 s on 4 vCPUs (Intel Xeon).", "Our DFT code, r²SCAN DFPT Γ-point phonons, permittivity and Born charges with their ground state (14 atoms, 80 k-points, 270-point k-mesh for the density and further k-points of its own for the field's response): 3.0 min on 16 vCPUs (Intel Xeon).", "pydefect, finite-size charge corrections, 24 runs: 2 to 3 s each on 4 vCPUs, summing to 52 s.", "Its runs, timed or not, include those on the perfect crystal, and the semilocal search for the defect's structures."]}}